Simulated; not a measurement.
{"formula": "PrPdP", "space_group": "P6_3/mmc", "property": "orbital make-up of the electronic states", "method": {"name": "r²SCAN, with Löwdin's projections of the states", "program": "our DFT code", "known_error": "In our tests on 61 crystals, our DFT code and VASP agreed within 0.05 eV on a centre and 1 point on a share nine times in ten, but another choice of orbitals often changes a share by 10 to 60% of itself, and typically moves a centre by 0.1 eV, or by 0.3 for an early metal's d and 0.7 for a metal's p."}, "notes": ["Our DFT code projects the states on free atoms' orbitals, made orthogonal by Löwdin's method, and our own script averages over energy, so counts and shares are approximate.", "A shell's centre is the mean energy of the middle 80% of its filled states, over all its element's atoms, and its marks are the means around their 10% and 90% points. Its count includes its share of the bonds, so a formally empty shell has one too.", "Energies are from the Fermi level, and states are counted down to −12 eV, or −17 for Pr 5d and P 3p. A shell may have gaps between its marks, so its centre is a mean and needn't be a level. Weight in a distant band can pull a mark far out, and the centre too.", "Densities of states are of both spins, and are converged to about 5%, except beside narrow peaks and in dips. Those at the Fermi level are averaged over about 0.1 eV, so beside a steep edge they take in its tail.", "The rest of the states lies in shells that aren't named, such as most elements' outer s, or in no orbital, as between the atoms. Most metals' empty p shells aren't projected on, so their neighbours' counts and shares take in part of that weight.", "The d shell of Pr is wide enough to take in part of the neighbours' states, so its weight in the filled states and at the Fermi level can be too high.", "The remaining notes are on the crystal's structure and ground state.", "Pr is calculated as trivalent, with its 4f electrons held in the core, so their moment and levels are left out. Its PAW file is pslibrary's, regenerated with an added f projector that was set by agreement with VASP."], "structure": {"cell": {"a": 4.229, "c": 7.975}, "sites": [["Pr", "2a", 0, 0, 0], ["Pd", "2c", "1/3", "2/3", 0.25], ["P", "2d", "1/3", "2/3", 0.75]], "relaxed_in": "r²SCAN", "starting_structure": "a calculated one from the Materials Project"}, "values": {"filled_shells": {"Pr 5d": {"electrons_per_atom": 2.0, "centre_eV": -3.15, "lower_mark_eV": null, "upper_mark_eV": -0.9}, "Pd 4d": {"electrons_per_atom": 9.3, "centre_eV": -3.79, "lower_mark_eV": -5.4, "upper_mark_eV": -1.9}, "P 3p": {"electrons_per_atom": 3.9, "centre_eV": -3.55, "lower_mark_eV": -5.6, "upper_mark_eV": -1.2}}, "states_at_the_fermi_level_per_eV_per_atom": 0.29, "mean_states_per_eV_per_atom_in_ranges_from_the_fermi_level": {"−1.5 to 0 eV": 0.42, "−0.3 to 0 eV": 0.18, "0 to 0.3 eV": 0.56, "0 to 1.5 eV": 0.42}, "shares_at_the_fermi_level_percent": {"Pr 5d": 63, "P 3p": 13, "Pd 4d": 10, "the rest": 13}, "states_at_the_fermi_level_per_eV_per_atom_of_its_element": {"Pr 5d": 0.55, "Pd 4d": 0.091, "P 3p": 0.11}}, "ground_state": {"method": "r²SCAN", "program": "our DFT code", "energy_above_hull_meV_per_atom": 0, "magnetic_order_without_4f_moments": "none"}, "notes_on_the_results": {"notes": ["Part of Pr 5d lies far down, among the s bands, which pull its lower mark down to −8.0 eV, so that isn't given as a value.", "Within 1.5 eV of the Fermi level the density of states, per eV and atom and averaged over about 0.1 eV, is highest (1.27) at −1.35 eV. It stays above half of that from −1.93 to −1.18 eV, which reaches beyond those 1.5 eV. Within 1.5 eV of the Fermi level it is lowest (0.12) at the upper end of that range."]}, "run_times": {"this_property": ["Our DFT code, r²SCAN single point with density of states (6 atoms, 500 k-points, 2,916-point k-mesh for the density of states): 29 s on 4 vCPUs (AMD EPYC)."]}}